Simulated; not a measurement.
{"formula": "ZnAlF5", "space_group": "Immm", "property": "band gap", "method": {"name": "HSE06, without phonons or spin–orbit coupling, but for the values that name the coupling", "program": "dft"}, "notes": ["Coordinates of k are in the reciprocal axes of the conventional cell."], "values": {"band_gap_eV": 7.96, "gap_type": "indirect", "valence_top_at": "zone-boundary point k = (0.5, 0.5, 0)", "conduction_bottom_at": "Γ", "least_direct_gap_eV": 8.02, "least_direct_gap_at": "Γ", "band_gap_with_spin_orbit_eV": 7.95}, "structure": {"cell": {"a": 3.538, "b": 6.165, "c": 7.375}, "sites": [["Zn", "2a", 0, 0, 0], ["Al", "2c", 0.5, 0.5, 0], ["F", "2d", 0.5, 0, 0.5], ["F", "4h", 0, 0.2946, 0.5], ["F", "4i", 0, 0, 0.2572]], "relaxed_in": "r²SCAN", "starting_structure": "a calculated one, made by putting other elements into a structure from the Materials Project or the Crystallography Open Database and relaxing it with the learned potential PET-OMat"}, "ground_state": {"method": "r²SCAN", "program": "dft", "energy_above_hull_meV_per_atom": 43, "band_gap_eV": 6.16, "magnetic_order": "none"}, "notes_on_the_results": {"notes": ["The gap with spin–orbit coupling is HSE06's, less the 0.01 eV that the coupling takes from the gap in r²SCAN on this structure."], "on_the_method": {"known_error": "In our tests on 19 halides to which it gave over 6 eV, HSE06 was 2 eV narrower than the measured gap on average."}}, "run_times": {"this_property": ["HSE06 single point with band energies (7 atoms, 81 k-points, bands at 5 k-points): 15 s on 16 vCPUs (AMD EPYC).", "r²SCAN+SOC single point with band energies (7 atoms, 144 k-points, with a search for the band edges over many further k-points): 8 s on 16 vCPUs (AMD EPYC).", "Together these used 6.1 vCPU-minutes.", "Of these, the runs added for a study of the band edges with spin–orbit coupling (methods run: r²SCAN+SOC) used 2.1 vCPU-minutes.", "A calculation may also rest on runs that weren't added for it."]}}